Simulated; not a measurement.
{"formula": "PdGa2", "space_group": "Fm-3m", "property": "plasma frequency and Fermi velocity", "method": {"name": "r²SCAN", "program": "The DFT code and BoltzTraP2 26.3.1", "known_error": "In our tests on 28 metals, its plasma frequencies missed the measured ones by 13% in the median and were mostly too high, most of all in the magnets Fe and FeSn, at 1.7 and 2.6 times the measured."}, "notes": ["BoltzTraP2 interpolated the bands from 145 irreducible k-points. The sums over the Fermi surface are at 300 K, without spin–orbit coupling. The plasma frequency is Drude's, unscreened. All electrons are taken to have one mean free path λ, which isn't calculated. Correlations that make electrons heavier are left out."], "caution": "The crystal's structure or ground state is in some doubt; see the notes after the results.", "structure": {"cell": {"a": 5.92}, "sites": [["Pd", "4a", 0, 0, 0], ["Ga", "8c", 0.25, 0.25, 0.25]], "relaxed_in": "r²SCAN", "starting_structure": "a calculated one, made by putting other elements into a structure from the Materials Project or the Crystallography Open Database and relaxing it with the learned potential PET-OMat"}, "values": {"plasma_frequency_eV": 8.73, "rms_fermi_velocity_1e5_m_per_s": 12.0, "resistivity_times_mean_free_path_1e-16_ohm_m2": 7.87}, "ground_state": {"method": "r²SCAN", "program": "dft", "energy_above_hull_meV_per_atom": 20, "magnetic_order": "none"}, "notes_on_the_results": {"notes": ["On their own k-mesh, these sums have 0.35 states per eV and atom at the Fermi level.", "The remaining notes are on the crystal's structure and ground state.", "Learned potentials relaxed some other structures of this formula and put them higher, and DFT didn't calculate them, so one may still be lower."]}, "run_times": {"this_property": ["r²SCAN single point with band energies, 3 runs (3 atoms, 1,024 k-points): from 5 s (bands at 56 k-points) to 10 s (bands at 320 k-points) on 4 vCPUs (AMD EPYC), summing to 21 s.", "BoltzTraP2, band interpolation and Boltzmann transport, 2 runs (3 atoms, 3 bands): 5 s (56 irreducible k-points) and 6 s (145 irreducible k-points) on 4 vCPUs (AMD EPYC).", "Together these used 2.1 vCPU-minutes."]}}